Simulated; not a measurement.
{"formula": "KMgF3", "space_group": "Pm-3m", "property": "band gap", "method": {"name": "HSE06, without phonons or spin–orbit coupling, but for the values that name the coupling", "program": "dft"}, "values": {"band_gap_eV": 9.61, "gap_type": "indirect", "valence_top_at": "R", "conduction_bottom_at": "Γ", "least_direct_gap_eV": 9.91, "least_direct_gap_at": "Γ", "band_gap_with_spin_orbit_eV": 9.6}, "structure": {"cell": {"a": 3.981}, "sites": [["K", "1a", 0, 0, 0], ["Mg", "1b", 0.5, 0.5, 0.5], ["F", "3c", 0, 0.5, 0.5]], "relaxed_in": "r²SCAN", "starting_structure": "a measured one from the Crystallography Open Database"}, "ground_state": {"method": "r²SCAN", "program": "dft", "energy_above_hull_meV_per_atom": 0, "band_gap_eV": 8.3, "magnetic_order": "none"}, "notes_on_the_results": {"notes": ["The gap with spin–orbit coupling is HSE06's, less the 0.01 eV that the coupling takes from the gap in r²SCAN on this structure."], "on_the_method": {"known_error": "In our tests on 19 halides to which it gave over 6 eV, HSE06 was 2 eV narrower than the measured gap on average."}}, "run_times": {"this_property": ["HSE06 single point with band energies (5 atoms, 5×5×5 k-mesh, bands at 2 k-points): 3 s on 16 vCPUs (AMD EPYC).", "r²SCAN+SOC single point with band energies (5 atoms, 128 k-points, with a search for the band edges over many further k-points): 7 s on 4 vCPUs (AMD EPYC).", "Together these used 76 vCPU-seconds.", "Of these, the runs added for a study of the band edges with spin–orbit coupling (methods run: r²SCAN+SOC) used 28 vCPU-seconds.", "A calculation may also rest on runs that weren't added for it."]}}